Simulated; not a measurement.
{"formula": "Pr2Zn17", "space_group": "P6_3/mmc", "property": "plasma frequency and Fermi velocity", "method": {"name": "r²SCAN", "program": "Our DFT code and BoltzTraP2 26.3.1", "known_error": "In our tests on 28 metals, its plasma frequencies missed the measured ones by 13% in the median and were mostly too high, most of all in the magnets Fe and FeSn, at 1.7 and 2.6 times the measured."}, "notes": ["BoltzTraP2 interpolated the bands from 3718 irreducible k-points. The sums over the Fermi surface are at 300 K, without spin–orbit coupling. The plasma frequency is Drude's, unscreened. All electrons are taken to have one mean free path λ, which isn't calculated. Correlations that make electrons heavier are left out.", "The remaining notes are on the crystal's structure and ground state.", "Pr is calculated as trivalent, with its 4f electrons held in the core, so their moment and levels are left out. Its PAW file is pslibrary's, regenerated with an added f projector that was set by agreement with VASP."], "values": {"plasma_frequency_eV": 3.87, "rms_fermi_velocity_1e5_m_per_s": 6.39, "resistivity_times_mean_free_path_1e-16_ohm_m2": 22.5, "lowest_plasma_frequency_eV": 3.79, "highest_plasma_frequency_eV": 4.04, "resistivity_times_mean_free_path_along_best_axis_1e-16_ohm_m2": 20.8, "resistivity_times_mean_free_path_along_worst_axis_1e-16_ohm_m2": 23.4}, "structure": {"cell": {"a": 8.967, "c": 8.731}, "sites": [["Pr", "2b", 0, 0, 0.25], ["Pr", "2c", "1/3", "2/3", 0.25], ["Zn", "4f", "1/3", "2/3", 0.604], ["Zn", "6g", 0.5, 0, 0], ["Zn", "12j", 0.3742, 0.0441, 0.25], ["Zn", "12k", 0.1628, 0.3256, 0.0176]], "relaxed_in": "r²SCAN", "starting_structure": "a calculated one from the Materials Project"}, "ground_state": {"method": "r²SCAN", "program": "our DFT code", "energy_above_hull_meV_per_atom": 0, "magnetic_order_without_4f_moments": "none"}, "notes_on_the_results": {"notes": ["The plasma frequency is 3.79 eV in the ab plane and 4.04 along c, with a root mean square of 3.87. On their own k-mesh, these sums have 0.23 states per eV and atom at the Fermi level.", "The resistivity times λ is 23.4 × 10⁻¹⁶ Ω m² in the ab plane and 20.8 along c, with a harmonic mean of 22.5."]}, "run_times": {"this_property": ["Our DFT code, r²SCAN single point with band energies, 17 runs (38 atoms, 5×5×5 k-mesh): from 36 s (bands at 50 k-points) to 7.5 min (bands at 930 k-points) on 16 vCPUs, summing to 63 min.", "BoltzTraP2, band interpolation and Boltzmann transport, 6 runs (38 atoms): from 3 s (9 bands, 24 irreducible k-points) to 28 s (10 bands, 1,360 irreducible k-points) on 4 vCPUs, summing to 59 s.", "BoltzTraP2, band interpolation and Boltzmann transport (38 atoms, 9 bands, 3,718 irreducible k-points): 75 s on 32 vCPUs (AMD EPYC).", "Together these used 18 vCPU-hours."]}}